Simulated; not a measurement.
{"formula": "ZrTi2Mn", "space_group": "Immm", "property": "plasma frequency and Fermi velocity", "method": {"name": "r²SCAN", "program": "The DFT code and BoltzTraP2 26.3.1", "known_error": "In our tests on 28 metals, its plasma frequencies missed the measured ones by 13% in the median and were mostly too high, most of all in the magnets Fe and FeSn, at 1.7 and 2.6 times the measured."}, "notes": ["BoltzTraP2 interpolated the bands from 454 irreducible k-points. The sums over the Fermi surface are at 300 K, without spin–orbit coupling. The plasma frequency is Drude's, unscreened. All electrons are taken to have one mean free path λ, which isn't calculated. Correlations that make electrons heavier are left out."], "values": {"plasma_frequency_eV": 3.8, "rms_fermi_velocity_1e5_m_per_s": 3.91, "resistivity_times_mean_free_path_1e-16_ohm_m2": 13.9, "lowest_plasma_frequency_eV": 3.64, "highest_plasma_frequency_eV": 3.89, "resistivity_times_mean_free_path_along_best_axis_1e-16_ohm_m2": 13.1, "resistivity_times_mean_free_path_along_worst_axis_1e-16_ohm_m2": 14.9}, "structure": {"cell": {"a": 3.104, "b": 4.63, "c": 9.32}, "sites": [["Zr", "2a", 0, 0, 0], ["Ti", "4j", 0.5, 0, 0.29], ["Mn", "2c", 0.5, 0.5, 0]], "relaxed_in": "r²SCAN", "starting_structure": "a calculated one from the Alexandria database"}, "ground_state": {"method": "r²SCAN", "program": "dft", "energy_above_hull_meV_per_atom": 54, "magnetic_order": "none"}, "notes_on_the_results": {"notes": ["The plasma frequency is 3.89 eV along c, 3.88 along a and 3.64 along b, with a root mean square of 3.80. On their own k-mesh, these sums have 0.61 states per eV and atom at the Fermi level.", "The resistivity times λ is 13.1 × 10⁻¹⁶ Ω m² along c, 13.9 along a and 14.9 along b, with a harmonic mean of 13.9."]}, "run_times": {"this_property": ["r²SCAN single point with band energies, 3 runs (4 atoms, 648 k-points): from 10 s (bands at 188 k-points) to 14 s (bands at 320 k-points) on 4 vCPUs (AMD EPYC), summing to 38 s.", "BoltzTraP2, band interpolation and Boltzmann transport, 2 runs (4 atoms, 4 bands): 4 s (188 irreducible k-points) and 6 s (454 irreducible k-points) on 4 vCPUs (AMD EPYC).", "Together these used 3.2 vCPU-minutes."]}}